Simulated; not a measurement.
{"formula": "ThRhSb", "space_group": "F-43m", "property": "Mössbauer parameters", "of": {"nucleus": "121Sb"}, "method": {"name": "r²SCAN+rVV10", "program": "dft", "known_error": "In our tests its isomer shifts missed 16 measured ones by 0.5 mm/s on average, and its quadrupole couplings missed 83 measured ones of various elements, three of them Sb's, by 10% in the median."}, "notes": ["The parameters are for atoms at rest. Velocities are for the γ ray of 37.13 keV.", "The isomer shift is against InSb, from the density at the nucleus by a straight line that is fitted to the measured shifts of 16 sites. In our tests that line put InSb itself at +0.47 mm/s, and not at zero. How well it ranks similar crystals hasn't been tested.", "The values leave out spin–orbit coupling.", "The remaining notes are on the crystal's structure and ground state.", "Without spin–orbit coupling, a narrow gap in r²SCAN+rVV10 of a compound of Sb, Te, Hg or Tl can be too wide as well as too narrow."], "values": {"sites": {"Sb": {"isomer_shift_mm_per_s": 1.37, "quadrupole_coupling_mm_per_s": 0}}}, "structure": {"cell": {"a": 6.679}, "sites": [["Th", "4a", 0, 0, 0], ["Rh", "4c", 0.25, 0.25, 0.25], ["Sb", "4b", 0.5, 0.5, 0.5]], "relaxed_in": "r²SCAN+rVV10", "starting_structure": "a calculated one from the Materials Project"}, "ground_state": {"method": "r²SCAN+rVV10", "program": "dft", "energy_above_hull_meV_per_atom": 0, "magnetic_order": "none"}, "notes_on_the_results": {"notes": ["By Löwdin's projections, Sb's valence shell holds 1.51 s and 3.59 p electrons. These counts move charge from anions to cations, so they compare only between sites with like neighbours, and to about 0.03 electron. In a few test crystals an s electron was worth about −19 mm/s of shift, and a p electron +1."]}, "run_times": {"this_property": ["r²SCAN+rVV10 single point with electric field gradients (3 atoms, 8×8×8 k-mesh): 6 s on 4 vCPUs (AMD EPYC).", "r²SCAN+rVV10 single point (3 atoms, 8×8×8 k-mesh): 6 s on 4 vCPUs (AMD EPYC).", "Together these used 48 vCPU-seconds."]}}